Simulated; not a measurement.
{"material": "Y on GaSb(110)", "family": "semiconductors under one contact", "design": {"semiconductor": "GaSb", "face": "(110)", "contact": "Y"}, "name": "Y on GaSb(110)", "semiconductor": "GaSb", "semiconductor_face": "(110)", "contact": "Y", "contact_structure": "hcp", "contact_space_group": "P6_3/mmc", "spin": "none, so any magnetic order is left out", "terminating_element": null, "segregated_element": null, "method": "Periodic cells of alternating semiconductor and contact, each with two interfaces and its own orientation of the contact, which takes the strain. The learned potential PET-MAD chose each cell's endings and arrangement. Our DFT code then relaxed all but the semiconductor's middle in r²SCAN (PAW, 480 eV). A barrier joins r²SCAN's Fermi level to the bulk's HSE06 band edges through the electrostatic potential in that middle, with spin–orbit coupling in the valence edge. It and the interface energy are means of the cell's two interfaces. The interface energy is against the bulk semiconductor and the strained contact, whose strain energy is the learned potential's, at the chemical potentials given, which are in the middle of any range that is left free, and against the pure element for any added atoms. That with no reservoir has each cell at the potentials that favour it least, of those that the two crystals allow. A relaxation has settled once its forces are under 0.12 eV/Å and the next step promises under 0.03 eV, or once they are under 0.35 eV/Å and two steps have gained under 0.03 eV.", "check_against_measurements": {"summary": "The calculated electron barriers were compared with 84 published values, for cleanly laid metals and a few silicides on 16 semiconductors, and their difference between two semiconductors under one contact was 0.42 eV off (root mean square), or 0.38 eV without two partly finished cases. Diamond, SiC, GaN and ZnO were then set aside, as their barriers had been 0.6 to 1.2 eV off in separate checks of changing the contact, and on the other eleven it was 0.30 eV off, against 0.58 eV for predicting none, with barriers that were 0.16 eV too low on average, and nearly 0.4 eV on ZnS, ZnTe and CdTe. The difference between two contacts on one III–V crystal was worse than predicting none, and so was that between two nitrides or other such compounds on Si or Ge. On Ge, counting a later comparison, six of the seven contacts that were calculated under 0.35 eV measure 0.49 to 0.60. The ordered alloys, InAs, GaSb, AlSb, AlP, BP, BAs, BeTe, CdSe, the polar faces of CdS, compound contacts on any of these but Si and Ge, hole barriers, interface energies and the effect of changing the face are unchecked.", "properties": {"electron barrier": {"bar": "missed, with an error in a change of 0.42 eV, against a bar of 0.40 and 1.50 for predicting no change, once two partly finished cases are counted", "least_change_taken_as_resolved": "0.45 eV"}}, "failed": {"a barrier's change between two contacts on one III–V crystal": "an error in a change of 0.22 eV, against a bar of 0.40 and 0.17 for predicting no change", "a barrier's change between two nitrides or other such compounds on Si or Ge": "an error in a change of 0.36 eV, against a bar of 0.40 and 0.26 for predicting no change"}}, "notes": ["every interface is clean and at 0 K; the search lets the outer 3 to 4 Å of each crystal mix, which for a reactive metal can take up most or all of the contact, as that may be only 11 Å thick", "the search is short and can miss the lowest arrangement, and the barriers have no image lowering or band bending", "the k-mesh is shifted to leave out the zone's centre, so states at a band's very edge aren't sampled; a negative barrier means that the Fermi level lies in the band, and its size is rough", "VASP supplied the band edges' small steps from the k-mesh to the true extrema, and the spin–orbit shift"], "caution": "Some of these results are doubtful; see the notes after them.", "electron_barrier_eV": 0.22, "hole_barrier_eV": 0.32, "hse06_band_gap_eV": 0.54, "interface_energy_J_per_m2": -2.79, "interface_energy_with_no_reservoir_J_per_m2": -2.77, "values_are": "means over the cells", "cells_without_a_result": 0, "barrier_standard_error_eV": 0.08, "barrier_standard_error_is": "from the 0.14 eV by which such a contact's cells usually scatter", "chemical_potentials_against_the_elements_eV": {"Ga": -0.23, "Sb": -0.23, "Y": 0.0}, "cells": [{"contact_face": "(10-11)", "contact_strains_percent": [-5.8, -6.1], "area_angstrom2": 106.4, "formula": "Ga52Sb52Y40", "electron_barrier_eV": 0.32, "hole_barrier_eV": 0.22, "interface_energy_J_per_m2": -3.02, "rough_electron_barriers_at_the_semiconductors_upper_and_lower_faces_from_the_field_in_its_middle_eV": [0.47, 0.17], "depth_of_the_deepest_atom_whose_bonding_differs_from_the_bulks_angstrom": 4.4, "k_mesh": [4, 4, 1], "largest_force_eV_per_angstrom": 0.103, "relaxation_settled": true, "thickest_mixed_layer_angstrom": 6.9, "contact_atoms": 40, "contact_atoms_over_3.6_angstrom_from_the_semiconductors": 1, "structure_from_the_learned_potential": {"lattice_angstrom": [[8.672, 6.132, 0.0], [-8.672, 6.132, 0.0], [-1.283, 4.771, 38.805]], "species": ["Ga", "Ga", "Ga", "Sb", "Y", "Y", "Y", "Y", "Y", "Sb", "Y", "Ga", "Ga", "Sb", "Sb", "Ga", "Y", "Y", "Ga", "Ga", "Y", "Y", "Sb", "Y", "Y", "Y", "Y", "Sb", "Sb", "Sb", "Sb", "Sb", "Ga", "Sb", "Sb", "Ga", "Ga", "Ga", "Sb", "Sb", "Sb", "Sb", "Ga", "Ga", "Ga", "Ga", "Sb", "Sb", "Sb", "Sb", "Ga", "Ga", "Ga", "Ga", "Sb", "Sb", "Sb", "Sb", "Ga", "Ga", "Ga", "Ga", "Sb", "Sb", "Sb", "Sb", "Ga", "Ga", "Ga", "Ga", "Sb", "Sb", "Sb", "Sb", "Ga", "Ga", "Ga", "Ga", "Sb", "Sb", "Sb", "Sb", "Ga", "Ga", "Ga", "Ga", "Ga", "Sb", "Ga", "Sb", "Ga", "Ga", "Sb", "Sb", "Sb", "Ga", "Sb", "Sb", "Ga", "Ga", "Ga", "Sb", "Ga", "Ga", "Y", "Y", "Sb", "Y", "Y", "Sb", "Y", "Ga", "Sb", "Y", "Sb", "Sb", "Ga", "Y", "Y", "Ga", "Sb", "Y", "Sb", "Ga", "Y", "Y", "Y", "Y", "Y", "Y", "Y", "Sb", "Ga", "Ga", "Y", "Y", "Y", "Y", "Y", "Y", "Y", "Y", "Y", "Y"], "cartesian_positions_angstrom": [[-4.379, 7.361, -16.18], [-1.57, 10.704, -15.533], [1.657, 4.334, -15.786], [-1.345, 4.52, -15.476], [-4.621, 4.532, -15.285], [1.394, 1.189, -15.175], [2.433, 7.232, -14.991], [6.177, 7.475, -15.075], [-1.418, 7.579, -15.021], [0.936, 10.114, -14.43], [4.315, 3.695, -14.459], [-4.345, 6.848, -13.518], [4.379, 6.124, -12.936], [4.295, 8.827, -12.878], [-0.463, 1.881, -12.796], [0.463, 7.727, -12.71], [-1.522, 10.96, -12.356], [1.601, 4.825, -12.395], [-2.257, 8.041, -12.271], [2.355, 1.959, -12.309], [-2.249, 4.912, -12.211], [-6.304, 5.017, -11.863], [4.355, 5.004, -10.44], [-4.332, 8.042, -10.193], [-0.278, 7.951, -9.94], [0.26, 1.815, -9.925], [4.252, 8.029, -9.91], [-0.119, 4.855, -9.906], [0.113, 10.954, -9.801], [-4.137, 4.905, -9.773], [-2.151, 1.659, -7.714], [2.121, 7.752, -7.684], [4.34, 6.039, -7.673], [-2.244, 7.809, -7.624], [2.261, 1.647, -7.625], [-0.053, 6.121, -7.534], [-8.652, 6.156, -7.494], [-4.304, 6.157, -7.482], [-4.336, 4.599, -5.42], [0.0, 10.731, -5.42], [0.0, 4.599, -5.42], [4.336, 4.599, -5.42], [-2.168, 9.198, -5.42], [2.168, 3.066, -5.42], [2.168, 9.198, -5.42], [-2.168, 3.066, -5.42], [-2.168, 7.665, -3.252], [2.168, 1.533, -3.252], [2.168, 7.665, -3.252], [-2.168, 1.533, -3.252], [0.0, 0.0, -3.252], [4.336, 6.132, -3.252], [-4.336, 6.132, -3.252], [0.0, 6.132, -3.252], [0.0, 10.731, -1.084], [4.336, 4.599, -1.084], [-4.336, 4.599, -1.084], [0.0, 4.599, -1.084], [2.168, 3.066, -1.084], [-2.168, 3.066, -1.084], [-2.168, 9.198, -1.084], [2.168, 9.198, -1.084], [2.168, 1.533, 1.084], [-2.168, 1.533, 1.084], [-2.168, 7.665, 1.084], [2.168, 7.665, 1.084], [4.336, 6.132, 1.084], [0.0, 6.132, 1.084], [-8.672, 6.132, 1.084], [-4.336, 6.132, 1.084], [4.336, 4.599, 3.252], [0.0, 4.599, 3.252], [0.0, 10.731, 3.252], [-4.336, 4.599, 3.252], [-2.168, 3.066, 3.252], [2.168, 9.198, 3.252], [2.168, 3.066, 3.252], [-2.168, 9.198, 3.252], [-2.168, 1.533, 5.42], [2.168, 7.665, 5.42], [2.168, 1.533, 5.42], [-2.168, 7.665, 5.42], [0.0, 6.132, 5.42], [-4.336, 6.132, 5.42], [4.336, 6.132, 5.42], [0.0, 0.0, 5.42], [-2.212, 9.336, 7.463], [0.019, 10.708, 7.496], [-2.08, 3.133, 7.526], [-4.313, 4.565, 7.6], [2.156, 3.038, 7.613], [2.162, 9.149, 7.652], [4.258, 4.691, 7.667], [0.061, 4.688, 7.73], [-2.055, 7.848, 9.609], [-4.182, 6.239, 9.673], [-2.153, 1.601, 9.681], [-6.561, 7.461, 9.691], [-0.108, 11.999, 9.778], [4.132, 6.276, 9.929], [-0.013, 5.959, 10.198], [1.905, 8.022, 10.136], [1.944, 3.002, 11.723], [-0.22, 10.054, 11.449], [6.204, 5.742, 11.935], [-0.925, 3.29, 11.995], [-3.633, 4.88, 11.957], [-1.692, 7.348, 12.481], [2.532, 5.917, 12.47], [4.445, 3.257, 12.698], [2.351, 9.906, 12.888], [4.902, 8.102, 13.027], [0.367, 0.526, 13.297], [-0.859, 10.223, 14.555], [0.864, 7.591, 14.484], [-0.055, 3.752, 14.944], [4.618, 5.088, 14.819], [-3.162, 4.455, 14.92], [2.684, 2.005, 15.002], [3.563, 7.841, 15.213], [-2.689, 7.827, 15.423], [6.65, 7.222, 15.455], [-5.958, 4.878, 16.048], [-0.996, 5.947, 16.472], [2.153, 5.605, 16.722], [-2.873, 10.277, 17.456], [0.565, 8.758, 17.402], [-0.784, 3.271, 17.941], [4.312, 8.758, 17.928], [-3.731, 6.403, 17.977], [-7.704, 6.251, 18.128], [2.776, 2.864, 18.052], [6.639, 6.775, 18.777], [-0.331, 6.191, 18.812], [-5.734, 4.498, 20.817], [-0.655, 10.862, 20.726], [-2.171, 4.681, 20.728], [1.406, 4.479, 20.425], [4.649, 4.484, 20.619], [-5.628, 7.519, 20.742], [-0.45, 1.827, 21.376], [-1.914, 7.811, 20.814], [1.454, 7.76, 20.625], [4.835, 7.772, 21.044]]}, "structure_relaxed_in_r2scan": {"lattice_angstrom": [[8.672, 6.132, 0.0], [-8.672, 6.132, 0.0], [-1.283, 4.74, 38.805]], "species": ["Ga", "Ga", "Ga", "Sb", "Y", "Y", "Y", "Y", "Y", "Sb", "Y", "Ga", "Ga", "Sb", "Sb", "Ga", "Y", "Y", "Ga", "Ga", "Y", "Y", "Sb", "Y", "Y", "Y", "Y", "Sb", "Sb", "Sb", "Sb", "Sb", "Ga", "Sb", "Sb", "Ga", "Ga", "Ga", "Sb", "Sb", "Sb", "Sb", "Ga", "Ga", "Ga", "Ga", "Sb", "Sb", "Sb", "Sb", "Ga", "Ga", "Ga", "Ga", "Sb", "Sb", "Sb", "Sb", "Ga", "Ga", "Ga", "Ga", "Sb", "Sb", "Sb", "Sb", "Ga", "Ga", "Ga", "Ga", "Sb", "Sb", "Sb", "Sb", "Ga", "Ga", "Ga", "Ga", "Sb", "Sb", "Sb", "Sb", "Ga", "Ga", "Ga", "Ga", "Ga", "Sb", "Ga", "Sb", "Ga", "Ga", "Sb", "Sb", "Sb", "Ga", "Sb", "Sb", "Ga", "Ga", "Ga", "Sb", "Ga", "Ga", "Y", "Y", "Sb", "Y", "Y", "Sb", "Y", "Ga", "Sb", "Y", "Sb", "Sb", "Ga", "Y", "Y", "Ga", "Sb", "Y", "Sb", "Ga", "Y", "Y", "Y", "Y", "Y", "Y", "Y", "Sb", "Ga", "Ga", "Y", "Y", "Y", "Y", "Y", "Y", "Y", "Y", "Y", "Y"], "cartesian_positions_angstrom": [[-4.379, 7.396, -16.168], [-1.519, 10.755, -15.553], [1.586, 4.313, -15.791], [-1.387, 4.567, -15.535], [-4.628, 4.536, -15.295], [1.336, 1.117, -15.227], [2.436, 7.212, -14.983], [6.192, 7.521, -15.096], [-1.406, 7.62, -15.049], [0.926, 10.074, -14.422], [4.311, 3.711, -14.454], [-4.357, 6.863, -13.494], [4.39, 6.15, -12.91], [4.326, 8.837, -12.878], [-0.425, 1.883, -12.804], [0.455, 7.753, -12.705], [-1.543, 10.999, -12.362], [1.646, 4.883, -12.328], [-2.247, 8.056, -12.27], [2.359, 2.013, -12.324], [-2.251, 4.955, -12.167], [-6.316, 5.059, -11.892], [4.363, 5.011, -10.403], [-4.331, 8.04, -10.219], [-0.277, 7.956, -9.95], [0.258, 1.824, -9.937], [4.236, 8.043, -9.924], [-0.133, 4.836, -9.88], [0.121, 10.954, -9.817], [-4.19, 4.885, -9.77], [-2.152, 1.645, -7.717], [2.118, 7.736, -7.68], [4.344, 6.054, -7.651], [-2.243, 7.8, -7.619], [2.246, 1.637, -7.622], [-0.062, 6.112, -7.532], [-8.649, 6.134, -7.508], [-4.314, 6.154, -7.489], [-4.336, 4.599, -5.42], [0.0, 10.731, -5.42], [0.0, 4.599, -5.42], [4.336, 4.599, -5.42], [-2.168, 9.198, -5.42], [2.168, 3.066, -5.42], [2.168, 9.198, -5.42], [-2.168, 3.066, -5.42], [-2.168, 7.665, -3.252], [2.168, 1.533, -3.252], [2.168, 7.665, -3.252], [-2.168, 1.533, -3.252], [0.0, 0.0, -3.252], [4.336, 6.132, -3.252], [-4.336, 6.132, -3.252], [0.0, 6.132, -3.252], [0.0, 10.731, -1.084], [4.336, 4.599, -1.084], [-4.336, 4.599, -1.084], [0.0, 4.599, -1.084], [2.168, 3.066, -1.084], [-2.168, 3.066, -1.084], [-2.168, 9.198, -1.084], [2.168, 9.198, -1.084], [2.168, 1.533, 1.084], [-2.168, 1.533, 1.084], [-2.168, 7.665, 1.084], [2.168, 7.665, 1.084], [4.336, 6.132, 1.084], [0.0, 6.132, 1.084], [-8.672, 6.132, 1.084], [-4.336, 6.132, 1.084], [4.336, 4.599, 3.252], [0.0, 4.599, 3.252], [0.0, 10.731, 3.252], [-4.336, 4.599, 3.252], [-2.168, 3.066, 3.252], [2.168, 9.198, 3.252], [2.168, 3.066, 3.252], [-2.168, 9.198, 3.252], [-2.168, 1.533, 5.42], [2.168, 7.665, 5.42], [2.168, 1.533, 5.42], [-2.168, 7.665, 5.42], [0.0, 6.132, 5.42], [-4.336, 6.132, 5.42], [4.336, 6.132, 5.42], [0.0, 0.0, 5.42], [-2.197, 9.347, 7.444], [0.03, 10.718, 7.494], [-2.086, 3.129, 7.529], [-4.301, 4.582, 7.609], [2.164, 3.045, 7.612], [2.168, 9.162, 7.645], [4.274, 4.694, 7.668], [0.057, 4.684, 7.725], [-1.974, 7.87, 9.592], [-4.143, 6.292, 9.66], [-2.133, 1.577, 9.684], [-6.542, 7.453, 9.681], [-0.094, 11.99, 9.787], [4.155, 6.277, 9.915], [-0.018, 5.959, 10.176], [1.946, 7.998, 10.096], [1.903, 2.965, 11.723], [-0.253, 10.038, 11.457], [6.218, 5.736, 11.976], [-0.962, 3.298, 12.0], [-3.626, 4.934, 11.937], [-1.74, 7.371, 12.495], [2.54, 5.924, 12.423], [4.377, 3.281, 12.718], [2.39, 9.855, 12.776], [4.902, 8.091, 13.052], [0.403, 0.546, 13.274], [-0.736, 10.237, 14.571], [0.934, 7.611, 14.432], [-0.073, 3.831, 14.948], [4.65, 5.154, 14.803], [-3.198, 4.424, 14.894], [2.633, 2.005, 15.03], [3.61, 7.831, 15.249], [-2.683, 7.876, 15.447], [6.745, 7.261, 15.416], [-5.982, 4.816, 15.998], [-1.198, 5.864, 16.604], [2.095, 5.638, 16.728], [-2.92, 10.309, 17.445], [0.467, 8.687, 17.403], [-0.66, 3.227, 17.926], [4.314, 8.782, 17.933], [-3.866, 6.429, 17.954], [-7.757, 6.126, 18.045], [2.712, 2.866, 18.066], [6.647, 6.822, 18.768], [-0.3, 6.172, 18.843], [-5.767, 4.521, 20.737], [-0.713, 10.84, 20.729], [-2.201, 4.662, 20.708], [1.407, 4.49, 20.426], [4.602, 4.445, 20.564], [-5.645, 7.491, 20.745], [-0.454, 1.8, 21.384], [-1.884, 7.776, 20.823], [1.468, 7.741, 20.649], [4.802, 7.754, 21.048]]}}, {"contact_face": "(0001)", "contact_strains_percent": [-3.9, -5.8], "area_angstrom2": 106.4, "formula": "Ga51Sb53Y52", "electron_barrier_eV": 0.12, "hole_barrier_eV": 0.42, "interface_energy_J_per_m2": -2.76, "depth_of_the_deepest_atom_whose_bonding_differs_from_the_bulks_angstrom": 4.6, "k_mesh": [4, 2, 1], "largest_force_eV_per_angstrom": 0.108, "relaxation_settled": true, "thickest_mixed_layer_angstrom": 6.5, "contact_atoms": 52, "contact_atoms_over_3.6_angstrom_from_the_semiconductors": 9, "structure_from_the_learned_potential": {"lattice_angstrom": [[0.0, 6.132, 0.0], [-17.344, 0.0, 0.0], [-1.03, -2.245, 42.094]], "species": ["Y", "Y", "Y", "Y", "Y", "Y", "Y", "Y", "Y", "Y", "Ga", "Ga", "Sb", "Sb", "Ga", "Sb", "Y", "Y", "Y", "Y", "Y", "Ga", "Sb", "Y", "Ga", "Ga", "Ga", "Sb", "Y", "Sb", "Y", "Y", "Y", "Sb", "Sb", "Y", "Sb", "Sb", "Sb", "Ga", "Sb", "Ga", "Ga", "Ga", "Sb", "Sb", "Sb", "Sb", "Ga", "Ga", "Ga", "Ga", "Sb", "Sb", "Sb", "Sb", "Ga", "Ga", "Ga", "Ga", "Sb", "Sb", "Sb", "Sb", "Ga", "Ga", "Ga", "Ga", "Sb", "Sb", "Sb", "Sb", "Ga", "Ga", "Ga", "Ga", "Sb", "Sb", "Sb", "Sb", "Ga", "Ga", "Ga", "Ga", "Sb", "Sb", "Sb", "Sb", "Ga", "Ga", "Ga", "Ga", "Sb", "Ga", "Ga", "Sb", "Sb", "Ga", "Sb", "Ga", "Ga", "Sb", "Ga", "Sb", "Ga", "Sb", "Ga", "Sb", "Ga", "Sb", "Ga", "Ga", "Y", "Sb", "Sb", "Y", "Y", "Sb", "Ga", "Ga", "Sb", "Ga", "Y", "Sb", "Y", "Y", "Y", "Y", "Y", "Y", "Y", "Sb", "Sb", "Ga", "Ga", "Sb", "Y", "Y", "Y", "Y", "Y", "Y", "Y", "Y", "Y", "Y", "Y", "Y", "Y", "Y", "Y", "Y", "Y", "Y", "Y", "Y"], "cartesian_positions_angstrom": [[-15.929, 0.004, -17.061], [-5.345, 0.558, -16.953], [-12.369, 0.486, -16.437], [-1.936, 0.16, -16.816], [-4.086, 3.544, -16.882], [-7.625, 3.317, -16.862], [-0.343, 3.223, -17.055], [-8.834, 0.258, -16.736], [-10.945, 3.502, -16.361], [-14.43, 3.177, -15.521], [-14.51, 0.142, -14.531], [-16.943, 4.774, -14.59], [-6.411, 5.06, -14.642], [-3.158, 1.805, -14.524], [-12.334, 4.803, -13.911], [-9.098, 2.045, -14.049], [-0.179, 1.603, -13.707], [-12.015, 1.791, -13.286], [-6.1, 2.021, -13.664], [-3.416, 4.913, -13.521], [-9.36, 5.064, -13.432], [-0.769, 4.288, -12.365], [-14.885, 1.733, -12.172], [-14.912, 4.763, -11.957], [-6.821, 5.86, -11.829], [-11.436, 4.001, -11.43], [-1.868, 0.391, -11.479], [-5.208, 3.76, -11.177], [-8.35, 2.103, -10.618], [-9.07, 5.125, -10.271], [-4.595, 0.942, -10.248], [-17.155, 1.86, -10.033], [-12.933, 1.783, -9.819], [-17.094, 4.907, -9.795], [-13.161, 4.78, -9.522], [-2.69, 4.244, -9.621], [-6.548, 1.561, -7.81], [-2.263, 1.691, -7.756], [-10.693, 1.734, -7.708], [-4.381, 5.87, -7.721], [-15.123, 1.685, -7.621], [-8.694, 6.134, -7.607], [-17.33, 0.138, -7.445], [-12.87, 0.132, -7.356], [-13.008, 4.599, -5.42], [-8.672, 4.599, -5.42], [-4.336, 4.599, -5.42], [0.0, 4.599, -5.42], [-10.84, 3.066, -5.42], [-6.504, 3.066, -5.42], [-2.168, 3.066, -5.42], [-15.176, 3.066, -5.42], [-10.84, 1.533, -3.252], [-6.504, 1.533, -3.252], [-2.168, 1.533, -3.252], [-15.176, 1.533, -3.252], [-8.672, 0.0, -3.252], [-4.336, 0.0, -3.252], [0.0, 0.0, -3.252], [-13.008, 0.0, -3.252], [-8.672, 4.599, -1.084], [-4.336, 4.599, -1.084], [0.0, 4.599, -1.084], [-13.008, 4.599, -1.084], [-6.504, 3.066, -1.084], [-2.168, 3.066, -1.084], [-15.176, 3.066, -1.084], [-10.84, 3.066, -1.084], [-6.504, 1.533, 1.084], [-2.168, 1.533, 1.084], [-15.176, 1.533, 1.084], [-10.84, 1.533, 1.084], [-4.336, 0.0, 1.084], [0.0, 0.0, 1.084], [-13.008, 0.0, 1.084], [-8.672, 0.0, 1.084], [-4.336, 4.599, 3.252], [0.0, 4.599, 3.252], [-13.008, 4.599, 3.252], [-8.672, 4.599, 3.252], [-2.168, 3.066, 3.252], [-15.176, 3.066, 3.252], [-10.84, 3.066, 3.252], [-6.504, 3.066, 3.252], [-2.168, 1.533, 5.42], [-15.176, 1.533, 5.42], [-10.84, 1.533, 5.42], [-6.504, 1.533, 5.42], [0.0, 0.0, 5.42], [-13.008, 0.0, 5.42], [-8.672, 0.0, 5.42], [-4.336, 0.0, 5.42], [-17.304, 4.509, 7.495], [-2.203, 3.114, 7.522], [-6.538, 3.094, 7.567], [-8.71, 4.597, 7.618], [-12.976, 4.601, 7.619], [-15.085, 3.014, 7.615], [-4.375, 4.633, 7.635], [-10.861, 3.015, 7.651], [-17.185, 6.081, 9.536], [-2.172, 1.51, 9.61], [-8.83, 6.09, 9.791], [-6.597, 1.564, 9.747], [-4.396, 0.055, 9.817], [-15.027, 1.545, 9.844], [-12.945, 5.87, 9.934], [-10.949, 1.608, 9.95], [-2.372, 3.288, 11.564], [-17.26, 4.596, 11.782], [-6.365, 3.214, 11.832], [-12.48, 4.42, 12.029], [-17.227, 1.567, 12.046], [-4.356, 4.919, 12.136], [-8.804, 4.676, 12.157], [-9.043, 1.64, 12.462], [-13.131, 1.476, 12.41], [-2.396, 1.719, 13.777], [-15.758, 3.398, 14.123], [-13.728, 5.057, 14.204], [-6.358, 1.655, 14.082], [-15.568, 0.647, 14.211], [-1.709, 4.843, 14.29], [-11.043, 1.867, 14.778], [-10.696, 4.914, 14.747], [-6.598, 4.731, 14.682], [-0.218, 1.866, 15.884], [-13.86, 2.06, 16.172], [-4.131, 1.522, 16.208], [-8.322, 1.631, 16.35], [-15.896, 5.025, 16.58], [-4.1, 4.584, 16.802], [-12.824, 5.367, 17.222], [-8.61, 4.622, 16.964], [-1.41, 5.704, 17.163], [-16.076, 2.54, 18.513], [-6.619, -0.162, 18.786], [-11.146, 2.896, 17.885], [-1.806, 3.12, 18.812], [-3.215, 0.088, 19.452], [-13.618, 0.969, 19.871], [-10.29, -0.206, 19.224], [-8.443, 2.965, 19.566], [-5.176, 2.953, 19.342], [-13.783, 4.011, 19.988], [-16.988, 5.833, 19.612], [-6.858, 2.233, 22.408], [-5.027, 5.3, 22.14], [-10.662, 2.355, 22.01], [-8.481, 5.324, 22.233], [-13.995, 2.424, 23.196], [-11.901, 5.459, 22.693], [-17.051, 2.452, 21.702], [-15.425, 5.702, 22.831], [-3.23, 2.239, 22.197], [-1.547, 5.235, 22.265]]}, "structure_relaxed_in_r2scan": {"lattice_angstrom": [[0.0, 6.132, 0.0], [-17.344, 0.0, 0.0], [-1.005, -2.275, 42.097]], "species": ["Y", "Y", "Y", "Y", "Y", "Y", "Y", "Y", "Y", "Y", "Ga", "Ga", "Sb", "Sb", "Ga", "Sb", "Y", "Y", "Y", "Y", "Y", "Ga", "Sb", "Y", "Ga", "Ga", "Ga", "Sb", "Y", "Sb", "Y", "Y", "Y", "Sb", "Sb", "Y", "Sb", "Sb", "Sb", "Ga", "Sb", "Ga", "Ga", "Ga", "Sb", "Sb", "Sb", "Sb", "Ga", "Ga", "Ga", "Ga", "Sb", "Sb", "Sb", "Sb", "Ga", "Ga", "Ga", "Ga", "Sb", "Sb", "Sb", "Sb", "Ga", "Ga", "Ga", "Ga", "Sb", "Sb", "Sb", "Sb", "Ga", "Ga", "Ga", "Ga", "Sb", "Sb", "Sb", "Sb", "Ga", "Ga", "Ga", "Ga", "Sb", "Sb", "Sb", "Sb", "Ga", "Ga", "Ga", "Ga", "Sb", "Ga", "Ga", "Sb", "Sb", "Ga", "Sb", "Ga", "Ga", "Sb", "Ga", "Sb", "Ga", "Sb", "Ga", "Sb", "Ga", "Sb", "Ga", "Ga", "Y", "Sb", "Sb", "Y", "Y", "Sb", "Ga", "Ga", "Sb", "Ga", "Y", "Sb", "Y", "Y", "Y", "Y", "Y", "Y", "Y", "Sb", "Sb", "Ga", "Ga", "Sb", "Y", "Y", "Y", "Y", "Y", "Y", "Y", "Y", "Y", "Y", "Y", "Y", "Y", "Y", "Y", "Y", "Y", "Y", "Y", "Y"], "cartesian_positions_angstrom": [[-15.87, 0.042, -17.119], [-5.316, 0.45, -16.945], [-12.262, 0.505, -16.33], [-1.888, 0.127, -16.85], [-3.956, 3.434, -16.921], [-7.528, 3.26, -16.809], [-0.269, 3.248, -17.103], [-8.737, 0.189, -16.724], [-10.895, 3.512, -16.354], [-14.346, 3.224, -15.555], [-14.523, 0.21, -14.568], [-16.9, 4.839, -14.618], [-6.393, 5.014, -14.599], [-3.182, 1.681, -14.512], [-12.361, 4.825, -13.857], [-9.141, 2.007, -14.051], [-0.19, 1.672, -13.744], [-12.059, 1.81, -13.207], [-6.108, 1.951, -13.688], [-3.423, 4.805, -13.539], [-9.359, 5.034, -13.429], [-0.777, 4.335, -12.384], [-14.938, 1.78, -12.12], [-14.962, 4.814, -11.995], [-6.843, 5.86, -11.797], [-11.461, 4.133, -11.42], [-1.913, 0.417, -11.54], [-5.317, 3.704, -11.218], [-8.249, 2.111, -10.553], [-9.036, 5.146, -10.231], [-4.592, 0.932, -10.273], [-17.21, 1.861, -10.027], [-13.015, 1.871, -9.771], [-17.117, 4.913, -9.802], [-13.19, 4.858, -9.541], [-2.713, 4.185, -9.795], [-6.517, 1.541, -7.768], [-2.304, 1.735, -7.749], [-10.698, 1.738, -7.7], [-4.346, 5.859, -7.723], [-15.151, 1.627, -7.583], [-8.682, 6.145, -7.597], [-17.401, 0.148, -7.442], [-12.858, 0.15, -7.339], [-13.008, 4.599, -5.42], [-8.672, 4.599, -5.42], [-4.336, 4.599, -5.42], [0.0, 4.599, -5.42], [-10.84, 3.066, -5.42], [-6.504, 3.066, -5.42], [-2.168, 3.066, -5.42], [-15.176, 3.066, -5.42], [-10.84, 1.533, -3.252], [-6.504, 1.533, -3.252], [-2.168, 1.533, -3.252], [-15.176, 1.533, -3.252], [-8.672, 0.0, -3.252], [-4.336, 0.0, -3.252], [0.0, 0.0, -3.252], [-13.008, 0.0, -3.252], [-8.672, 4.599, -1.084], [-4.336, 4.599, -1.084], [0.0, 4.599, -1.084], [-13.008, 4.599, -1.084], [-6.504, 3.066, -1.084], [-2.168, 3.066, -1.084], [-15.176, 3.066, -1.084], [-10.84, 3.066, -1.084], [-6.504, 1.533, 1.084], [-2.168, 1.533, 1.084], [-15.176, 1.533, 1.084], [-10.84, 1.533, 1.084], [-4.336, 0.0, 1.084], [0.0, 0.0, 1.084], [-13.008, 0.0, 1.084], [-8.672, 0.0, 1.084], [-4.336, 4.599, 3.252], [0.0, 4.599, 3.252], [-13.008, 4.599, 3.252], [-8.672, 4.599, 3.252], [-2.168, 3.066, 3.252], [-15.176, 3.066, 3.252], [-10.84, 3.066, 3.252], [-6.504, 3.066, 3.252], [-2.168, 1.533, 5.42], [-15.176, 1.533, 5.42], [-10.84, 1.533, 5.42], [-6.504, 1.533, 5.42], [0.0, 0.0, 5.42], [-13.008, 0.0, 5.42], [-8.672, 0.0, 5.42], [-4.336, 0.0, 5.42], [-17.304, 4.505, 7.484], [-2.21, 3.123, 7.524], [-6.54, 3.083, 7.57], [-8.71, 4.578, 7.584], [-12.976, 4.6, 7.619], [-15.085, 3.0, 7.632], [-4.386, 4.636, 7.624], [-10.864, 3.005, 7.648], [-17.234, 6.078, 9.528], [-2.179, 1.514, 9.599], [-8.848, 6.082, 9.75], [-6.622, 1.566, 9.75], [-4.412, 0.064, 9.806], [-15.031, 1.498, 9.825], [-12.928, 5.864, 9.952], [-10.947, 1.616, 9.926], [-2.36, 3.301, 11.548], [-17.239, 4.615, 11.775], [-6.436, 3.264, 11.818], [-12.414, 4.436, 12.021], [-17.206, 1.602, 12.052], [-4.361, 4.908, 12.11], [-8.987, 4.756, 12.158], [-9.012, 1.73, 12.411], [-13.142, 1.558, 12.457], [-2.379, 1.749, 13.778], [-15.633, 3.308, 14.137], [-13.8, 5.074, 14.107], [-6.354, 1.679, 14.071], [-15.566, 0.667, 14.215], [-1.682, 4.869, 14.252], [-10.984, 1.844, 14.832], [-10.74, 4.899, 14.733], [-6.595, 4.77, 14.58], [-0.212, 1.885, 15.926], [-13.829, 2.023, 16.254], [-4.142, 1.557, 16.221], [-8.247, 1.693, 16.387], [-15.889, 4.969, 16.533], [-4.082, 4.629, 16.779], [-12.83, 5.289, 17.246], [-8.572, 4.689, 16.959], [-1.416, 5.643, 17.119], [-16.107, 2.572, 18.568], [-6.661, -0.094, 18.868], [-11.133, 2.889, 17.89], [-1.831, 3.153, 18.845], [-3.246, 0.143, 19.418], [-13.59, 0.9, 19.769], [-10.223, -0.195, 19.248], [-8.482, 3.023, 19.574], [-5.211, 2.996, 19.324], [-13.792, 3.907, 20.093], [-16.991, 5.826, 19.551], [-6.859, 2.194, 22.391], [-5.002, 5.28, 22.153], [-10.606, 2.289, 22.152], [-8.437, 5.293, 22.264], [-13.944, 2.453, 23.248], [-11.872, 5.412, 22.712], [-17.052, 2.445, 21.697], [-15.318, 5.749, 22.768], [-3.226, 2.263, 22.162], [-1.522, 5.28, 22.211]]}}, {"contact_face": "(10-10)", "contact_strains_percent": [1.9, -6.8], "area_angstrom2": 79.8, "formula": "Ga39Sb41Y40", "electron_barrier_eV": 0.23, "hole_barrier_eV": 0.31, "interface_energy_J_per_m2": -2.6, "rough_electron_barriers_at_the_semiconductors_upper_and_lower_faces_from_the_field_in_its_middle_eV": [0.32, 0.13], "depth_of_the_deepest_atom_whose_bonding_differs_from_the_bulks_angstrom": 4.2, "k_mesh": [4, 4, 1], "largest_force_eV_per_angstrom": 0.054, "relaxation_settled": true, "thickest_mixed_layer_angstrom": 7.8, "contact_atoms": 40, "contact_atoms_over_3.6_angstrom_from_the_semiconductors": 4, "structure_from_the_learned_potential": {"lattice_angstrom": [[4.336, 6.132, 0.0], [-8.672, 6.132, 0.0], [-0.195, 4.569, 44.035]], "species": ["Y", "Y", "Sb", "Ga", "Sb", "Y", "Y", "Y", "Y", "Y", "Y", "Ga", "Sb", "Sb", "Ga", "Ga", "Y", "Y", "Y", "Y", "Sb", "Ga", "Ga", "Sb", "Sb", "Sb", "Sb", "Ga", "Ga", "Sb", "Ga", "Sb", "Sb", "Sb", "Ga", "Ga", "Ga", "Sb", "Sb", "Sb", "Ga", "Ga", "Ga", "Sb", "Sb", "Sb", "Ga", "Ga", "Ga", "Sb", "Sb", "Sb", "Ga", "Ga", "Ga", "Sb", "Sb", "Sb", "Ga", "Ga", "Ga", "Sb", "Sb", "Sb", "Ga", "Ga", "Ga", "Sb", "Sb", "Ga", "Ga", "Sb", "Ga", "Ga", "Ga", "Ga", "Sb", "Sb", "Sb", "Sb", "Sb", "Sb", "Y", "Y", "Y", "Ga", "Ga", "Y", "Sb", "Y", "Ga", "Ga", "Sb", "Sb", "Y", "Sb", "Y", "Ga", "Y", "Ga", "Y", "Y", "Y", "Y", "Y", "Y", "Y", "Y", "Y", "Y", "Y", "Y", "Y", "Y", "Y", "Y", "Y", "Y", "Y", "Y"], "cartesian_positions_angstrom": [[-5.242, 6.062, -18.738], [-3.141, 9.068, -18.184], [1.32, 6.106, -18.592], [-4.218, 7.228, -16.276], [-1.693, 10.809, -16.061], [-1.018, 3.005, -14.971], [-4.289, 10.265, -14.607], [1.343, 5.985, -15.278], [-6.625, 7.452, -14.675], [-1.892, 7.777, -14.684], [-4.048, 4.775, -13.613], [-0.906, 5.341, -13.368], [-0.519, 0.61, -13.037], [-4.473, 7.869, -12.564], [0.338, 7.829, -12.797], [-1.94, 9.384, -12.206], [1.878, 4.442, -12.034], [-6.703, 6.189, -11.076], [-2.074, 6.579, -10.893], [-1.914, 2.593, -10.848], [-4.258, 4.527, -9.949], [-2.372, 9.378, -9.759], [-6.684, 8.885, -9.745], [-0.004, 4.684, -9.649], [-4.633, 10.799, -9.612], [-2.161, 1.748, -7.747], [-2.14, 7.691, -7.644], [-4.274, 6.056, -7.676], [0.137, 6.236, -7.502], [-6.526, 7.514, -7.51], [4.164, 6.196, -7.476], [-4.336, 4.599, -5.42], [-4.336, 10.731, -5.42], [0.0, 4.599, -5.42], [-2.168, 9.198, -5.42], [-6.504, 9.198, -5.42], [-2.168, 3.066, -5.42], [-2.168, 7.665, -3.252], [-6.504, 7.665, -3.252], [-2.168, 1.533, -3.252], [-4.336, 6.132, -3.252], [-4.336, 12.264, -3.252], [0.0, 6.132, -3.252], [-4.336, 4.599, -1.084], [-4.336, 10.731, -1.084], [0.0, 4.599, -1.084], [-2.168, 9.198, -1.084], [-6.504, 9.198, -1.084], [-2.168, 3.066, -1.084], [-2.168, 7.665, 1.084], [-6.504, 7.665, 1.084], [-2.168, 1.533, 1.084], [-4.336, 6.132, 1.084], [4.336, 6.132, 1.084], [0.0, 6.132, 1.084], [-4.336, 4.599, 3.252], [-4.336, 10.731, 3.252], [0.0, 4.599, 3.252], [-2.168, 9.198, 3.252], [-6.504, 9.198, 3.252], [-2.168, 3.066, 3.252], [-2.168, 7.665, 5.42], [-6.504, 7.665, 5.42], [-2.168, 1.533, 5.42], [-4.336, 6.132, 5.42], [4.336, 6.132, 5.42], [0.0, 6.132, 5.42], [-4.426, 4.551, 7.554], [-4.294, 10.786, 7.704], [-2.243, 3.102, 7.532], [-6.459, 9.237, 7.571], [-0.011, 4.525, 7.466], [-2.208, 9.073, 7.708], [0.038, 0.312, 9.768], [-4.476, 5.961, 9.78], [0.187, 5.913, 9.656], [-2.134, 1.873, 9.846], [-6.308, 7.914, 9.881], [-2.156, 7.356, 9.863], [-5.293, 4.394, 11.805], [-0.728, 4.118, 11.492], [-5.312, 11.942, 12.255], [-6.711, 7.008, 12.833], [0.256, 7.456, 12.19], [-3.69, 9.252, 11.732], [0.009, 3.024, 13.908], [-5.838, 9.893, 13.831], [-2.882, 5.514, 13.215], [-0.108, 5.566, 14.872], [3.004, 6.684, 15.175], [-4.267, 8.009, 14.481], [-1.768, 8.004, 14.55], [-3.55, 2.948, 14.823], [-7.014, 6.584, 15.85], [-6.834, 9.642, 16.452], [-2.34, 5.548, 19.321], [-0.233, 7.278, 17.364], [-4.556, 3.837, 18.508], [-2.799, 9.887, 16.64], [2.365, 6.158, 18.239], [-4.282, 6.711, 17.147], [-1.683, 3.632, 17.008], [-2.194, 8.573, 20.166], [-5.136, 9.764, 19.346], [-5.235, 5.815, 20.636], [-7.907, 7.232, 18.729], [1.807, 8.382, 20.244], [0.406, 4.569, 20.055], [1.12, 5.975, 23.281], [-3.363, 8.919, 23.433], [-1.007, 2.845, 23.518], [-5.615, 5.89, 23.864], [-2.228, 5.797, 22.576], [-6.508, 8.79, 22.345], [-0.132, 9.076, 23.009], [-4.36, 11.963, 21.979], [-0.267, 4.859, 26.456], [-4.047, 7.327, 26.704], [1.815, 7.772, 26.493], [-1.897, 10.222, 26.643]]}, "structure_relaxed_in_r2scan": {"lattice_angstrom": [[4.336, 6.132, 0.0], [-8.672, 6.132, 0.0], [0.446, 4.85, 43.95]], "species": ["Y", "Y", "Sb", "Ga", "Sb", "Y", "Y", "Y", "Y", "Y", "Y", "Ga", "Sb", "Sb", "Ga", "Ga", "Y", "Y", "Y", "Y", "Sb", "Ga", "Ga", "Sb", "Sb", "Sb", "Sb", "Ga", "Ga", "Sb", "Ga", "Sb", "Sb", "Sb", "Ga", "Ga", "Ga", "Sb", "Sb", "Sb", "Ga", "Ga", "Ga", "Sb", "Sb", "Sb", "Ga", "Ga", "Ga", "Sb", "Sb", "Sb", "Ga", "Ga", "Ga", "Sb", "Sb", "Sb", "Ga", "Ga", "Ga", "Sb", "Sb", "Sb", "Ga", "Ga", "Ga", "Sb", "Sb", "Ga", "Ga", "Sb", "Ga", "Ga", "Ga", "Ga", "Sb", "Sb", "Sb", "Sb", "Sb", "Sb", "Y", "Y", "Y", "Ga", "Ga", "Y", "Sb", "Y", "Ga", "Ga", "Sb", "Sb", "Y", "Sb", "Y", "Ga", "Y", "Ga", "Y", "Y", "Y", "Y", "Y", "Y", "Y", "Y", "Y", "Y", "Y", "Y", "Y", "Y", "Y", "Y", "Y", "Y", "Y", "Y"], "cartesian_positions_angstrom": [[-5.34, 6.505, -18.505], [-3.021, 9.824, -18.292], [0.7, 5.75, -18.546], [-4.223, 7.999, -16.466], [-1.14, 10.68, -15.952], [-1.102, 2.865, -14.903], [-4.161, 10.381, -14.718], [1.171, 5.914, -15.28], [-6.517, 7.256, -14.818], [-1.906, 7.774, -14.73], [-4.017, 4.629, -13.282], [-0.992, 5.244, -13.281], [-0.487, 0.585, -12.984], [-4.452, 7.835, -12.656], [0.272, 7.745, -12.769], [-2.04, 9.333, -12.211], [1.942, 4.317, -12.126], [-6.701, 6.18, -11.06], [-2.005, 6.594, -10.782], [-1.908, 2.605, -10.837], [-4.241, 4.542, -9.887], [-2.305, 9.381, -9.715], [-6.615, 8.89, -9.728], [0.068, 4.647, -9.662], [-4.588, 10.743, -9.603], [-2.159, 1.733, -7.744], [-2.129, 7.668, -7.608], [-4.272, 6.072, -7.648], [0.141, 6.205, -7.526], [-6.52, 7.527, -7.499], [4.174, 6.18, -7.488], [-4.336, 4.599, -5.42], [-4.336, 10.731, -5.42], [0.0, 4.599, -5.42], [-2.168, 9.198, -5.42], [-6.504, 9.198, -5.42], [-2.168, 3.066, -5.42], [-2.168, 7.665, -3.252], [-6.504, 7.665, -3.252], [-2.168, 1.533, -3.252], [-4.336, 6.132, -3.252], [-4.336, 12.264, -3.252], [0.0, 6.132, -3.252], [-4.336, 4.599, -1.084], [-4.336, 10.731, -1.084], [0.0, 4.599, -1.084], [-2.168, 9.198, -1.084], [-6.504, 9.198, -1.084], [-2.168, 3.066, -1.084], [-2.168, 7.665, 1.084], [-6.504, 7.665, 1.084], [-2.168, 1.533, 1.084], [-4.336, 6.132, 1.084], [4.336, 6.132, 1.084], [0.0, 6.132, 1.084], [-4.336, 4.599, 3.252], [-4.336, 10.731, 3.252], [0.0, 4.599, 3.252], [-2.168, 9.198, 3.252], [-6.504, 9.198, 3.252], [-2.168, 3.066, 3.252], [-2.168, 7.665, 5.42], [-6.504, 7.665, 5.42], [-2.168, 1.533, 5.42], [-4.336, 6.132, 5.42], [4.336, 6.132, 5.42], [0.0, 6.132, 5.42], [-4.444, 4.537, 7.512], [-4.316, 10.796, 7.674], [-2.234, 3.13, 7.514], [-6.484, 9.251, 7.563], [-0.012, 4.574, 7.509], [-2.232, 9.074, 7.7], [-0.008, 0.37, 9.676], [-4.484, 5.99, 9.694], [0.199, 5.933, 9.716], [-2.165, 1.943, 9.841], [-6.342, 7.896, 9.845], [-2.182, 7.406, 9.843], [-5.199, 4.511, 11.824], [-0.77, 4.075, 11.494], [-5.252, 11.947, 12.206], [-6.711, 7.071, 12.831], [0.235, 7.507, 12.154], [-3.527, 9.223, 11.936], [-0.043, 2.995, 13.915], [-5.952, 9.94, 13.733], [-2.812, 5.504, 13.352], [-0.094, 5.51, 14.892], [2.998, 6.636, 15.126], [-4.312, 8.216, 14.681], [-1.837, 8.202, 14.347], [-3.576, 2.908, 14.862], [-6.968, 6.6, 15.853], [-6.749, 9.634, 16.409], [-2.384, 5.4, 19.333], [-0.243, 7.193, 17.35], [-4.538, 3.734, 18.524], [-2.706, 9.901, 16.707], [2.392, 6.173, 18.259], [-4.234, 6.691, 17.202], [-1.655, 3.511, 16.994], [-2.125, 8.386, 20.263], [-5.091, 9.747, 19.366], [-5.35, 5.532, 20.618], [-7.877, 7.197, 18.706], [1.719, 8.347, 20.368], [0.428, 4.605, 20.017], [1.333, 5.481, 23.204], [-3.637, 8.976, 23.347], [-1.039, 2.646, 23.564], [-5.808, 5.734, 23.962], [-2.276, 5.676, 22.614], [-6.584, 8.471, 22.009], [-0.295, 8.468, 23.662], [-4.402, 11.972, 21.767], [-0.244, 5.539, 26.145], [-3.46, 7.313, 26.445], [2.339, 8.098, 26.679], [-1.744, 10.278, 26.914]]}}], "notes_on_the_results": {"notes": ["at electron barriers under 0.20 eV the Fermi level is inside r²SCAN's own conduction band, whose electrons may hold the barrier up", "in all of its cells the two crystals have mixed, so the interface isn't abrupt: the barrier there is that of the mixed layer found, and not of the contact's own crystal and face, and the interface energy includes the heat of that reaction, as far as this thin cell and short search let it go", "the calculated gap is 0.2 to 0.4 eV narrower than the measured one"]}, "run_times": ["structure search with the learned potential PET-MAD, 3 runs (120 to 156 atoms): 737 to 908 s each on 16 vCPUs (AMD EPYC).", "r²SCAN relaxation in our DFT code, 2 runs (120 to 144 atoms): 175 to 319 s each on 16 vCPUs (Intel Xeon).", "r²SCAN single point in our DFT code (144 atoms): 1,510 s on 60 vCPUs (Intel Xeon).", "r²SCAN relaxation in our DFT code (156 atoms): 415 s on 60 vCPUs (Intel Xeon).", "r²SCAN single point in our DFT code, 2 runs (120 to 156 atoms): 212 to 256 s each on 60 vCPUs (AMD EPYC, Intel Xeon)."]}